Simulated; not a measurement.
{"molecule": "TaOF3", "what": "How trifluorooxotantalum ionises, takes up an electron and breaks into ions, in the gas", "formula": "F3OTa", "about": "Each species is calculated as one molecule in vacuum, in its lowest form found. Molecules are chosen to fill series, and some have never been made.", "series": ["The ions of MOF3, in the gas", "The ions of TaF3X (X doubly bound), in the gas", "The ions of Ta(O)X3, in the gas", "The ions of TaOFₙ, in the gas", "Ions by the loss of O from MOF3, in the gas", "Ions by the loss of X from TaF3X (X doubly bound), in the gas", "Ions by the loss of O from Ta(O)X3, in the gas", "Ions by the loss of O from TaOFₙ, in the gas", "Ions by the loss of F from MOF3, in the gas", "Ions by the loss of F from TaF3X (X doubly bound), in the gas", "Ions by the loss of X from Ta(O)X3, in the gas", "Ions by the loss of F from TaOFₙ, in the gas"], "method": {"program": "PySCF 2.15.1, with density fitting. Our own code converges most of its orbitals, by direct minimisation, moves the atoms, and does some of its sums in a faster order.", "structures": "Relaxed in ωB97X-D3(BJ) and def2-TZVP (def2-SVP on C and H past 12 atoms), with core potentials beyond Kr, and with diffuse s and p functions for an anion. Differences of its forces gave the harmonic vibrations. Hirshfeld's charges and spins rest on spherical, spin-restricted Hartree–Fock atoms in their ground configurations, with fractional fillings.", "search": "A neutral's shapes, conformers and spins were searched with the learned potential OrbMol-v2, and then with DFT. Each ion was relaxed in its likely spins, first in def2-SVP, from the neutral's structure, from forms that the potential proposed and, with up to 8 atoms, from stretched and bent ones. It's the lowest form that any start reached, even if its bonds changed. Other isomers weren't searched for, and may lie lower.", "energies": "Differences of single points on those structures, with all electrons and scalar relativity (X2C), in x2c-TZVPPall with diffuse s, p and d functions (on H, x2c-TZVPall with a diffuse s). Each electronic state is the lowest found in ωB97X-D3(BJ), and the other methods start from it. Open shells are unrestricted, and so is a singlet where that was found to lower it. The main method is ωB97M-V, whose VV10 term is added after convergence, and B2GP-PLYP is a double hybrid. Each species has the spin that is lowest in ωB97M-V, unless all three other functionals put another lower. PBE0, and r²SCAN more so, tend to spread a hole or an extra electron too widely, which makes such ions too stable. An anion counts only if it holds its electron, in ωB97M-V and at its own structure, since the energy of one that doesn't depends on the basis.", "CCSD(T)": "On BHandHLYP's determinant of the same state, in x2c-QZVPPall with diffuse s to f functions (on H, x2c-TZVPPall with diffuse s and p). The empty orbitals are cut to the natural ones with fillings over about 10⁻⁴, and MP2 adds the rest. The valence is correlated, with the outer core of groups 1 to 12 and the filled d shell of groups 13 and 14. It isn't extrapolated to a complete basis.", "shared_terms": "Every method's value includes the same spin–orbit shift, from two-component X2C with Boettger's screening, in a split-valence basis, with 30% exact and 70% non-collinear Slater exchange, whose spin part is scaled where a transition metal's spin would otherwise change. In tests that scaling itself lowered a state by up to 0.14 eV (2% of an ionisation energy), and which states had it isn't recorded. The shift can also miss much of a degenerate level's lowering, which matters most in small radicals of heavy metals. Adiabatic values and thresholds are for 0 K, with the same unscaled zero-point energies. Vertical ones have none. An affinity is positive where the anion lies below the neutral.", "neutrals_whose_search_was_refined_in_PBE0-D3(BJ)_in_dft": ["TaOF3", "TaF3", "TaOF2"]}, "checks_against_measurements": ["On 24 measured vertical ionisation energies of transition metals' compounds (d⁰ and d¹⁰ halides and oxides, metallocenes and two carbonyls), ωB97M-V is off by a mean of 0.22 eV (2.3%), which passes the limit of 5% that was set beforehand, as do its trends. It had no case like this one, so this counts as unchecked.", "On 23 measured adiabatic ionisation energies of transition metals' compounds (small oxides, carbonyls, Cp compounds and three monofluorides), ωB97M-V is off by a mean of 0.22 eV (2.9%), which passes the limit of 5% that was set beforehand, as do its trends. It had no case like this one, so this counts as unchecked.", "On 36 measured adiabatic electron affinities of transition metals' compounds (mostly oxides and carbonyls, with only two halides), ωB97M-V is off by a mean of 0.20 eV (9.8%), which passes the limit of 12% that was set beforehand, as do its trends. It had no case like this one, so this counts as unchecked.", "On 14 measured vertical detachment energies (two thirds of them of metal halides' closed-shell anions), ωB97M-V is off by a mean of 0.13 eV (2.7%), but that is too few to judge. It gave no value for 1 more. Its mean signed error is -2.0%, and its largest is 0.22 eV. Its differences between related molecules are 17% off, and 5 of the 5 that are clearly not zero have the right sign. The other methods' mean errors are PBE0-D3(BJ) 11.1% on 14, r²SCAN-D4 15.0% on 14, B2GP-PLYP-D3(BJ) 5.4% on 14, CCSD(T) 1.2% on 14.", "On 16 measured thresholds of dissociative ionisation (of halomethanes, three hydrides and three carbonyls), ωB97M-V is off by a mean of 0.25 eV (2.1%), which passes the limit of 3% that was set beforehand, as do its trends. It had no case like this one, so this counts as unchecked.", "Vertical affinities and the other thresholds have no check of their own."], "check_of_the_search": "120 of these molecules, of up to 25 atoms, were drawn at random and calculated again from other starts, with twice the search. Of 63 main-group ones, 59 kept their ionisation energies and adiabatic affinity within 0.05 eV (about 0.5% of an ionisation energy), and in 1 a value changed by over 0.2 eV or only one search found the ion. Of 57 with a transition metal, 54 kept their ionisation energies and adiabatic affinity within 0.05 eV (about 0.5% of an ionisation energy), and in none a value changed by over 0.2 eV or only one search found the ion.", "check_in_a_second_code": "Psi4 1.11 repeated ωB97M-V's single points for 56 small molecules drawn at random, from its own first guess and with no search for the electronic state. Of 99 adiabatic ionisation energies and affinities, 88 agree within 0.02 eV (about 0.2% of an ionisation energy, or 1% of an affinity), and 9 differ by over 0.1 eV. In 8 of those Psi4's total energies are the higher, as they would be if it stopped in a higher state. The median difference is 0.3 meV. ", "ionisation": {"vertical_ionisation_energy": {"eV": {"ωB97M-V": 12.7, "PBE0-D3(BJ)": 12.6, "r²SCAN-D4": 12.48, "B2GP-PLYP-D3(BJ)": 12.99, "CCSD(T)": 12.99}, "agreement": "They agree on its sign, and span 0.51 eV (4% of ωB97M-V's).", "of_which_eV": {"spin–orbit": -0.02}}, "adiabatic_ionisation_energy": {"eV": {"ωB97M-V": 11.81, "PBE0-D3(BJ)": 11.72, "r²SCAN-D4": 11.68, "B2GP-PLYP-D3(BJ)": 12.06, "CCSD(T)": 12.06}, "agreement": "They agree on its sign, and span 0.38 eV (3% of ωB97M-V's).", "of_which_eV": {"zero-point": -0.02, "spin–orbit": -0.01}}, "the_ion's_relaxation_from_the_neutral's_structure_in_ωB97M-V_eV": -0.89, "the_orbital_that_is_emptied_in_ωB97M-V": {"percent_on": {"O 2p": 75, "Ta 5d": 13, "F 2p": 10}, "rms_radius_Å": 1.2, "without_that_electron_it_is_a": "doublet"}}, "attachment": {"adiabatic_electron_affinity": {"eV": {"ωB97M-V": 0.96, "PBE0-D3(BJ)": 0.92, "r²SCAN-D4": 0.91, "B2GP-PLYP-D3(BJ)": 0.87, "CCSD(T)": 0.94}, "agreement": "They agree on its sign, and span 0.09 eV (9% of ωB97M-V's).", "of_which_eV": {"zero-point": 0.04, "spin–orbit": -0.03}}, "anion's_vertical_detachment_energy": {"eV": {"ωB97M-V": 2.34, "PBE0-D3(BJ)": 2.34, "r²SCAN-D4": 2.29, "B2GP-PLYP-D3(BJ)": 2.19, "CCSD(T)": 2.23}, "agreement": "They agree on its sign, and span 0.15 eV (6% of ωB97M-V's).", "of_which_eV": {"spin–orbit": 0.01}}, "the_extra_electron's_orbital_in_the_relaxed_anion_in_ωB97M-V": {"percent_on": {"Ta 5d": 49, "Ta 6s": 30, "F 2p": 7, "O 2p": 5, "beyond the free atoms' filled and partly filled shells": 7}, "rms_radius_Å": 1.7, "without_that_electron_it_is_a": "singlet"}, "notes": ["At the neutral's structure, TaOF3⁻ isn't bound in these calculations, so no vertical affinity is given."]}, "breaking": {"a_threshold_is": "The least energy that an electron has to bring, for two parts at rest in their lowest forms. An ion can appear later than that, since no barrier or rate of breaking is calculated, and attachment happens only at the molecule's resonances, which aren't calculated either. A negative threshold means that the step gives out energy. To break a bond into neutrals or an ion pair, an electron usually has to excite the molecule first, which can take several eV more than the energy given. Only the breaks that are listed were calculated, and another, such as one within a ligand or the loss of H2 or HX, may need less.", "breaks": [{"parts": [{"species": "TaF3", "name": "tantalum trifluoride", "spins": {"TaF3": "singlet", "TaF3⁺": "doublet", "TaF3⁻": "doublet"}, "in_ωB97M-V_eV": {"adiabatic ionisation energy": 8.29, "adiabatic electron affinity": 0.69}}, {"species": "O", "name": "oxygen atom", "spins": {"O": "triplet", "O⁺": "quartet", "O⁻": "doublet"}, "in_ωB97M-V_eV": {"adiabatic ionisation energy": 13.79, "adiabatic electron affinity": 1.47}}], "thresholds": [{"bond dissociation energy at 0 K": "TaOF3 → TaF3 + O", "eV": {"ωB97M-V": 7.77, "PBE0-D3(BJ)": 7.9, "r²SCAN-D4": 8.25, "B2GP-PLYP-D3(BJ)": 8.08, "CCSD(T)": 7.94}, "agreement": "They agree on its sign, and span 0.48 eV (6% of ωB97M-V's).", "of_which_eV": {"zero-point": -0.1, "spin–orbit": -0.01}}, {"dissociative ionisation": "e⁻ + TaOF3 → TaF3⁺ + O + 2 e⁻", "eV": {"ωB97M-V": 16.06, "PBE0-D3(BJ)": 16.0, "r²SCAN-D4": 16.22, "B2GP-PLYP-D3(BJ)": 16.27, "CCSD(T)": 16.21}, "agreement": "They agree on its sign, and span 0.27 eV (2% of ωB97M-V's).", "of_which_eV": {"zero-point": -0.09, "spin–orbit": 0.04}, "dissociation_energy_of_TaOF3⁺_into_these_in_ωB97M-V_eV": 4.25}, {"dissociative ionisation": "e⁻ + TaOF3 → TaF3 + O⁺ + 2 e⁻", "eV": {"ωB97M-V": 21.55, "PBE0-D3(BJ)": 21.73, "r²SCAN-D4": 21.93, "B2GP-PLYP-D3(BJ)": 21.73, "CCSD(T)": 21.44}, "agreement": "They agree on its sign, and span 0.49 eV (2% of ωB97M-V's).", "of_which_eV": {"zero-point": -0.1, "spin–orbit": -0.01}, "dissociation_energy_of_TaOF3⁺_into_these_in_ωB97M-V_eV": 9.75}, {"dissociative attachment": "e⁻ + TaOF3 → TaF3⁻ + O", "eV": {"ωB97M-V": 7.08, "PBE0-D3(BJ)": 7.16, "r²SCAN-D4": 7.48, "B2GP-PLYP-D3(BJ)": 7.35, "CCSD(T)": 7.17}, "agreement": "They agree on its sign, and span 0.40 eV (6% of ωB97M-V's).", "of_which_eV": {"zero-point": -0.13, "spin–orbit": 0.03}, "dissociation_energy_of_TaOF3⁻_into_these_in_ωB97M-V_eV": 8.04}, {"dissociative attachment": "e⁻ + TaOF3 → TaF3 + O⁻", "eV": {"ωB97M-V": 6.3, "PBE0-D3(BJ)": 6.53, "r²SCAN-D4": 6.76, "B2GP-PLYP-D3(BJ)": 6.7, "CCSD(T)": 6.55}, "agreement": "They agree on its sign, and span 0.46 eV (7% of ωB97M-V's).", "of_which_eV": {"zero-point": -0.1, "spin–orbit": -0.01}, "dissociation_energy_of_TaOF3⁻_into_these_in_ωB97M-V_eV": 7.26}, {"ion pair": "e⁻ + TaOF3 → TaF3⁺ + O⁻ + e⁻", "eV": {"ωB97M-V": 14.59, "PBE0-D3(BJ)": 14.63, "r²SCAN-D4": 14.73, "B2GP-PLYP-D3(BJ)": 14.89, "CCSD(T)": 14.82}, "agreement": "They agree on its sign, and span 0.30 eV (2% of ωB97M-V's).", "of_which_eV": {"zero-point": -0.09, "spin–orbit": 0.04}}]}, {"parts": [{"species": "TaOF2", "name": "difluorooxotantalum", "spins": {"TaOF2": "doublet", "TaOF2⁺": "singlet", "TaOF2⁻": "singlet"}, "in_ωB97M-V_eV": {"adiabatic ionisation energy": 9.01, "adiabatic electron affinity": 1.84}}, {"species": "F", "name": "fluorine atom", "spins": {"F": "doublet", "F⁺": "triplet", "F⁻": "singlet"}, "in_ωB97M-V_eV": {"adiabatic ionisation energy": 17.43, "adiabatic electron affinity": 3.34}}], "thresholds": [{"bond dissociation energy at 0 K": "TaOF3 → TaOF2 + F", "eV": {"ωB97M-V": 6.53, "PBE0-D3(BJ)": 6.42, "r²SCAN-D4": 6.59, "B2GP-PLYP-D3(BJ)": 6.54, "CCSD(T)": 6.52}, "agreement": "They agree on its sign, and span 0.17 eV (3% of ωB97M-V's).", "of_which_eV": {"zero-point": -0.09, "spin–orbit": 0.04}}, {"dissociative ionisation": "e⁻ + TaOF3 → TaOF2⁺ + F + 2 e⁻", "eV": {"ωB97M-V": 15.54, "PBE0-D3(BJ)": 15.41, "r²SCAN-D4": 15.55, "B2GP-PLYP-D3(BJ)": 15.47, "CCSD(T)": 15.5}, "agreement": "They agree on its sign, and span 0.14 eV (1% of ωB97M-V's).", "of_which_eV": {"zero-point": -0.05, "spin–orbit": 0.0}, "dissociation_energy_of_TaOF3⁺_into_these_in_ωB97M-V_eV": 3.73}, {"dissociative ionisation": "e⁻ + TaOF3 → TaOF2 + F⁺ + 2 e⁻", "eV": {"ωB97M-V": 23.96, "PBE0-D3(BJ)": 23.85, "r²SCAN-D4": 24.11, "B2GP-PLYP-D3(BJ)": 23.91, "CCSD(T)": 23.85}, "agreement": "They agree on its sign, and span 0.26 eV (1% of ωB97M-V's).", "of_which_eV": {"zero-point": -0.09, "spin–orbit": 0.04}, "dissociation_energy_of_TaOF3⁺_into_these_in_ωB97M-V_eV": 12.16}, {"dissociative attachment": "e⁻ + TaOF3 → TaOF2⁻ + F", "eV": {"ωB97M-V": 4.69, "PBE0-D3(BJ)": 4.72, "r²SCAN-D4": 4.98, "B2GP-PLYP-D3(BJ)": 4.74, "CCSD(T)": 4.63}, "agreement": "They agree on its sign, and span 0.35 eV (7% of ωB97M-V's).", "of_which_eV": {"zero-point": -0.1, "spin–orbit": 0.04}, "dissociation_energy_of_TaOF3⁻_into_these_in_ωB97M-V_eV": 5.65}, {"dissociative attachment": "e⁻ + TaOF3 → TaOF2 + F⁻", "eV": {"ωB97M-V": 3.2, "PBE0-D3(BJ)": 3.2, "r²SCAN-D4": 3.3, "B2GP-PLYP-D3(BJ)": 3.18, "CCSD(T)": 3.18}, "agreement": "They agree on its sign, and span 0.12 eV (4% of ωB97M-V's).", "of_which_eV": {"zero-point": -0.09, "spin–orbit": 0.04}, "dissociation_energy_of_TaOF3⁻_into_these_in_ωB97M-V_eV": 4.16}, {"ion pair": "e⁻ + TaOF3 → TaOF2⁺ + F⁻ + e⁻", "eV": {"ωB97M-V": 12.2, "PBE0-D3(BJ)": 12.19, "r²SCAN-D4": 12.26, "B2GP-PLYP-D3(BJ)": 12.12, "CCSD(T)": 12.15}, "agreement": "They agree on its sign, and span 0.14 eV (1% of ωB97M-V's).", "of_which_eV": {"zero-point": -0.05, "spin–orbit": 0.01}}]}], "notes": ["In ωB97M-V the lowest dissociative ionisation here is e⁻ + TaOF3 → TaOF2⁺ + F + 2 e⁻, at 15.54 eV. It's the lowest in the other methods too.", "In ωB97M-V the lowest dissociative attachment here is e⁻ + TaOF3 → TaOF2 + F⁻, at 3.20 eV. It's the lowest in the other methods too."]}, "structures": [{"species": "TaOF3", "spin": "singlet", "in_ωB97X-D3(BJ)": {"parts": [{"part": "Ta", "count": 1, "Hirshfeld_charge_e": 1.03}, {"part": "O", "count": 1, "distances_Å": {"Ta–O": 1.704}, "Hirshfeld_charge_e": -0.39}, {"part": "F", "count": 3, "distances_Å": {"Ta–F": 1.872}, "Hirshfeld_charge_e": -0.21}], "angles_degrees": {"F–Ta–F": [111], "F–Ta–O": [108]}, "zero_point_energy_eV": 0.26, "harmonic_wavenumbers_cm⁻¹": "170 175 198 264 265 689 689 697 1052", "atoms_Å": "Ta 0.000 0.000 0.000; O -0.244 -1.201 -1.184; F -1.662 0.752 0.421; F 0.760 -0.809 1.508; F 1.153 1.294 -0.707"}}, {"species": "TaOF3⁺", "spin": "doublet", "⟨S²⟩_in_ωB97M-V": 0.76, "starts_relaxed": {"by the learned potential": 22, "by DFT": 9}, "in_ωB97X-D3(BJ)": {"parts": [{"part": "Ta", "count": 1, "Hirshfeld_charge_e": 1.34, "Hirshfeld_spin": 0.06}, {"part": "O", "count": 1, "distances_Å": {"Ta–O": 1.89}, "Hirshfeld_charge_e": -0.05, "Hirshfeld_spin": 0.91}, {"part": "F", "count": 3, "distances_Å": {"Ta–F": 1.808}, "Hirshfeld_charge_e": -0.1, "Hirshfeld_spin": 0.0}], "angles_degrees": {"F–Ta–F": [108, 111, 113], "F–Ta–O": [107, 108, 109]}, "zero_point_energy_eV": 0.241, "harmonic_wavenumbers_cm⁻¹": "33 172 185 189 205 756 762 788 801", "atoms_Å": "Ta 0.000 0.000 0.000; O -0.257 -1.368 -1.279; F -1.601 0.750 0.378; F 0.715 -0.761 1.472; F 1.062 1.266 -0.731"}}, {"species": "TaOF3⁻", "spin": "doublet", "⟨S²⟩_in_ωB97M-V": 0.75, "starts_relaxed": {"by the learned potential": 22, "by DFT": 10}, "in_ωB97X-D3(BJ)": {"parts": [{"part": "Ta", "count": 1, "Hirshfeld_charge_e": 0.5, "Hirshfeld_spin": 0.88}, {"part": "O", "count": 1, "distances_Å": {"Ta–O": 1.747}, "Hirshfeld_charge_e": -0.52, "Hirshfeld_spin": 0.02}, {"part": "F", "count": 2, "distances_Å": {"Ta–F": 1.938}, "Hirshfeld_charge_e": -0.32, "Hirshfeld_spin": 0.03}, {"part": "F", "count": 1, "distances_Å": {"Ta–F": 1.97}, "Hirshfeld_charge_e": -0.34, "Hirshfeld_spin": 0.04}], "angles_degrees": {"F–Ta–F": [90, 146], "F–Ta–O": [104, 127]}, "zero_point_energy_eV": 0.221, "harmonic_wavenumbers_cm⁻¹": "144 155 177 190 270 527 568 583 949", "atoms_Å": "Ta 0.000 0.000 0.000; O -0.349 -1.329 -1.080; F -1.534 1.167 -0.204; F 1.290 -0.747 1.238; F 1.201 1.526 -0.332"}}], "run_times": ["ωB97X-D3(BJ) relaxations of a neutral species, with its vibrations, and its single points in four functionals and with spin–orbit coupling, and its ions at that structure, its Hartree–Fock orbitals and its dipole in small fields, in PySCF, 5 runs (1 to 5 atoms): 14 to 485 s each on 4 vCPUs (AMD EPYC, Intel Xeon).", "CCSD(T) in a quadruple-zeta basis, in PySCF, 17 runs (4 to 5 atoms): 58 to 946 s each on 16 vCPUs (AMD EPYC, Intel Xeon).", "search over the ions' shapes, conformers and spins, with the learned potential OrbMol-v2, 3 runs (4 to 5 atoms): 18 to 24 s each on 4 vCPUs (AMD EPYC).", "ωB97X-D3(BJ) relaxations of a cation, with its vibrations, and its single points in four functionals and with spin–orbit coupling, in PySCF, 5 runs (1 to 5 atoms): 7 to 647 s each on 4 vCPUs (AMD EPYC).", "ωB97X-D3(BJ) relaxations of an anion, with its vibrations, and its single points in four functionals and with spin–orbit coupling, in PySCF, 5 runs (1 to 5 atoms): 10 to 1,131 s each on 4 vCPUs (AMD EPYC).", "CCSD(T) in a quadruple-zeta basis, in PySCF, 6 runs (1 atoms): 5 to 10 s each on 4 vCPUs (AMD EPYC)."]}